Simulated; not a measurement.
{"formula": "C11H14N4", "space_group": "P-1", "property": "orbital make-up of the electronic states", "method": {"name": "r²SCAN+rVV10, with Löwdin's projections of the states", "program": "our DFT code", "known_error": "In our tests on 61 crystals, our DFT code and VASP agreed within 0.05 eV on a centre and 1 point on a share nine times in ten, but another choice of orbitals often changes a share by 10 to 60% of itself, and typically moves a centre by 0.1 eV, or by 0.3 for an early metal's d and 0.7 for a metal's p."}, "notes": ["Our DFT code projects the states on free atoms' orbitals, made orthogonal by Löwdin's method, and our own script averages over energy, so counts and shares are approximate.", "A shell's centre is the mean energy of the middle 80% of its filled states, over all its element's atoms, and its marks are the means around their 10% and 90% points. Its count includes its share of the bonds, so a formally empty shell has one too.", "What a shell has below the lowest energy that is counted, as in the 2s bands of N, O and F, is left out, so its count can be short.", "Energies are from the valence-band top, and states are counted down to −12 eV. A shell may have gaps between its marks, so its centre is a mean and needn't be a level. Weight in a distant band can pull a mark far out, and the centre too.", "The shares of the highest filled and the lowest empty state are means over any states that are degenerate with them. Those within 0.3 eV can differ, since a flatter band nearby can outweigh that state.", "The rest of the states lies in shells that aren't named, such as most elements' outer s, or in no orbital, as between the atoms.", "The remaining notes are on the crystal's structure and ground state.", "In a crystal of molecules, the gap in r²SCAN+rVV10 was typically 35 to 45% narrower than by G₀W₀ in our tests."], "structure": {"cell": {"a": 8.276, "b": 8.406, "c": 8.938, "alpha": 71.22, "beta": 89.4, "gamma": 58.14}, "sites": [["C", "2i", -0.0108, 0.1915, 0.1619], ["C", "2i", 0.198, 0.6745, 0.3862], ["C", "2i", 0.207, 0.9158, 0.4307], ["C", "2i", 0.2196, 0.483, 0.3994], ["C", "2i", 0.2082, 0.2339, 0.9913], ["C", "2i", 0.243, 0.0427, 0.4893], ["C", "2i", 0.2733, 0.7137, 0.5003], ["C", "2i", 0.2855, 0.2216, 0.8508], ["C", "2i", 0.4156, 0.3051, 0.0737], ["C", "2i", 0.4345, 0.2498, 0.8276], ["C", "2i", 0.4979, 0.7055, 0.0591], ["H", "2i", -0.0045, 0.2893, 0.2139], ["H", "2i", 0.017, 0.1684, 0.9335], ["H", "2i", 0.1085, 0.1652, 0.5044], ["H", "2i", 0.1609, 0.763, 0.8636], ["H", "2i", 0.1519, 0.4395, 0.4958], ["H", "2i", 0.1544, 0.4961, 0.287], ["H", "2i", 0.2299, 0.1847, 0.767], ["H", "2i", 0.3045, 0.1106, 0.4029], ["H", "2i", 0.3428, 0.9519, 0.6056], ["H", "2i", 0.3725, 0.3589, 0.4306], ["H", "2i", 0.3635, 0.609, 0.6178], ["H", "2i", 0.3801, 0.6837, 0.0738], ["H", "2i", 0.4629, 0.34, 0.1649], ["H", "2i", 0.5, 0.2366, 0.7228], ["N", "2i", 0.0606, 0.2058, 0.0158], ["N", "2i", 0.0909, 0.8419, 0.2552], ["N", "2i", 0.0977, 0.9868, 0.2844], ["N", "2i", 0.2736, 0.2739, 0.1015]], "relaxed_in": "r²SCAN+rVV10", "starting_structure": "a measured one from the Crystallography Open Database"}, "values": {"filled_shells": {"C 2p": {"electrons_per_atom": 2.8, "centre_eV": -5.23, "lower_mark_eV": -9.1, "upper_mark_eV": -1.4}, "H 1s": {"electrons_per_atom": 0.6, "centre_eV": -5.77, "lower_mark_eV": -9.3, "upper_mark_eV": -3.5}, "N 2p": {"electrons_per_atom": 3.4, "centre_eV": -4.51, "lower_mark_eV": -9.8, "upper_mark_eV": -0.7}}, "shares_within_0.3_eV_of_the_valence_band_top_percent": {"C 2p": 49, "N 2p": 47, "H 1s": 1, "the rest": 2}, "shares_within_0.3_eV_of_the_conduction_band_bottom_percent": {"C 2p": 72, "N 2p": 20, "H 1s": 2, "the rest": 7}, "shares_of_the_highest_filled_state_percent": {"C 2p": 51, "N 2p": 46, "H 1s": 1, "the rest": 2}, "shares_of_the_lowest_empty_state_percent": {"C 2p": 73, "N 2p": 18, "H 1s": 2, "the rest": 8}}, "ground_state": {"method": "r²SCAN+rVV10", "program": "our DFT code", "energy_above_hull_meV_per_atom": 170, "magnetic_order": "none"}, "notes_on_the_results": {"notes": ["The remaining notes are on the crystal's structure and ground state.", "Its volume ends 9% smaller than in the measured structure from which it began. The calculation leaves out thermal and zero-point expansion."]}, "run_times": {"this_property": ["Our DFT code, r²SCAN+rVV10 single point with density of states (58 atoms, 48 k-points, 504-point k-mesh for the density of states): 2.2 min on 16 vCPUs (AMD EPYC)."]}}